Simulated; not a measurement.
{"film": "organosilicate glass (SiCOH) with one methyl group to each Si", "gas": "H₂O", "bond": "Si–CH₃", "reaction": "Si–CH₃ + H₂O → Si–OH + CH₄", "method": "Plane-wave PAW DFT in VASP 6.6.1, at Γ, in fixed periodic cells with one molecule and no spin. The learned potential PET-MAD, with D3(BJ), proposed paths from each bond's roomiest sides, chose the bonds that DFT repeats, and chose the optimiser's steps. r²SCAN+rVV10 converged every minimum and saddle on its own forces at 400 eV, and relaxed down both sides of each saddle. Vibrations, and the energies that an outcome or a doubt quotes, are also at those settings. The other energies are single points at those structures, at 600 eV and with harder PAW datasets for most non-metals, in r²SCAN+rVV10, r²SCAN, rev-vdW-DF2 and PBE0-D3(BJ), of which the last three may prefer other structures. The top and the products were also tried as a triplet and with opposed spins, in r²SCAN+rVV10.", "cells": "The film is modelled by 5 periodic cells, with no surface, which were chosen from 12 for a low energy and a wide gap. Each was built from chosen groups, with no dangling bond, by Wooten, Winer and Weaire's bond switching on our own rough springs, at a chosen 1.3 g/cm³, so its chemistry is assumed, and a deposited film has more defects. The learned potential PET-MAD-S 1.6 then relaxed each, with or without a brief anneal, and kept whichever of 70 or more local disturbances lowered it, and r²SCAN+rVV10 relaxed it to zero stress. This record uses 3 of them, with their atoms relaxed again in VASP.", "atoms_in_a_cell": {"Si": 22, "C": 22, "O": 33, "H": 66}, "check_against_measurements": "These reactions missed our check against the literature, which is thin, and covers only H₂O and H₂ at Si–O, Ge–O, Si–Si and Si–N. With zero-point energies, r²SCAN+rVV10's lowest energies of reaction were 0.5 to 1.6 eV under four measured enthalpies, in silica, a sodium silicate and amorphous silicon, with one sign right. That mean error of 1.1 eV, or 530% of their size, misses both our first mark of 35% and the looser 0.3 eV that replaced it. Looking afterwards, we found each measured value between our lowest and typical ones, so these quickly made cells' most strained bonds are probably weaker than those that such measurements see. Only two of three measured orders were right, as H₂ came out harder to free from silicon than from its nitride. Two barriers met their mark of 25% on average, which says little: H₂'s release from silicon was 36% too high, and SiO₂'s typical barrier for H₂O matched a value that a model only extrapolates from the growth of cracks.", "known_errors": "In 14 such reactions of small molecules, all four functionals put the top too low against CCSD(T), by 0.16 to 0.23 eV on average (12 to 18%). So their agreement doesn't bound the error, and a rate may be 10³ to 10⁴ times too high at 25 °C, though tunnelling would raise the true one. Their energies of reaction were 0.03 to 0.05 eV off (4 to 8%). At 26 bonds in films, none of them a sulphide or selenide, our second DFT code agreed in r²SCAN+rVV10 to about 0.01 eV (1 to 2%). So did a 2×2×2 mesh, but for In₂O₃ and silicon's Si–Si, where it was 0.05 to 0.08 eV higher (3 to 13%). The search can miss the molecule's lowest pose near a bond, which leaves a barrier too low. The rest is by the learned potential. In a cell twice as wide, tops moved by 0.05 eV on average (3%) and products by 0.08 eV (13%), mostly down. The choice of random bonds leaves a typical value unsure by about 0.2 eV (11% of a top, and 27% of an energy of reaction), and a lowest value depends on these cells' few most strained bonds. In eight cases of silicon's compounds with no metal, a search with twice the effort moved no lowest or median top or energy of reaction by over 0.07 eV (7% of their mean size).", "definitions": "The molecule H–Y splits across one of the film's bonds M–X, to give M–Y and X–H. Here M is Si, X is C, and Y is the molecule's O. Energies over the free gas include the strain of making room in a cell of fixed volume, which a surface would spare, and which can outweigh the bonds' own energies in a dense film or for a large molecule. The molecule reacts alone, inside the film. A second molecule, a surface, a charge or a radical can lower the barrier greatly. Other reactions, as where H goes to an atom that isn't bonded to M, weren't searched, and may be easier or end lower. These products too may lie lower once they have moved further apart. The top is the path's highest saddle, and the barrier counts from the lowest minimum found before it, which is usually the intact molecule near the bond or bound to M. Its way through the film to that minimum isn't included, and may be the slower step. The potential also proposed other forms of the molecule and of the products near the path's two ends, and the ways between those and the path weren't followed. The energy of reaction is that of the products' lowest form found, with the molecule that leaves taken to the gas. Where the film relaxed lower once the gas was taken away, energies count from that. Rates are for one bond, by harmonic transition-state theory, with no tunnelling or back reaction. Only the molecule, M, X and X's own H vibrate, none more softly than 60 cm⁻¹. A prefactor goes with the barrier as given, and so holds the zero-point term. The rate at 1 bar is the rate once there times the chance that a molecule is there, in equilibrium with an ideal gas, and free energies have each gas at 1 bar. The film needn't last at these temperatures.", "search": "The cells have 66 such bonds. The potential searched 24 at random, and 24 more whose tops or products were their cell's lowest in a quicker look at the rest. At the random ones it found a saddle at 24. Those counts aren't DFT's.", "summary_eV": {"the lowest top over the free gas": {"r²SCAN+rVV10": 1.48, "r²SCAN": 1.64, "rev-vdW-DF2": 1.46, "PBE0-D3(BJ)": 1.61}, "the barrier at the bond with the lowest top": {"r²SCAN+rVV10": 1.92, "r²SCAN": 1.92, "rev-vdW-DF2": 1.83, "PBE0-D3(BJ)": 1.97}, "the lowest energy of reaction": {"r²SCAN+rVV10": -1.42, "r²SCAN": -1.49, "rev-vdW-DF2": -1.3, "PBE0-D3(BJ)": -1.28}, "a typical top over the free gas": {"r²SCAN+rVV10": 1.78, "r²SCAN": 1.96, "rev-vdW-DF2": 1.79, "PBE0-D3(BJ)": 1.94, "note": "It's over 3 bonds."}, "a typical barrier": {"r²SCAN+rVV10": 2.12, "r²SCAN": 2.12, "rev-vdW-DF2": 2.02, "PBE0-D3(BJ)": 2.2, "note": "It's over 3 bonds."}, "a typical energy of reaction": {"r²SCAN+rVV10": -1.2, "r²SCAN": -1.28, "rev-vdW-DF2": -1.1, "PBE0-D3(BJ)": -1.09, "note": "It's over 3 bonds."}}, "methods_agree_on": {"the sign of the lowest energy of reaction": true, "the sign of a typical energy of reaction": true, "the order of the bonds' tops": true, "the order of their energies of reaction": true}, "bonds": [{"cell": 2, "atoms_M_and_X": [3, 40], "chosen_for": "being typical", "outcome": "The path has one saddle. The barrier counts from another minimum of the molecule's, which lies 0.42 eV under the path's start.", "over_the_free_gas_and_the_bare_film_eV": {"before the top": {"r²SCAN+rVV10": -0.14, "r²SCAN": 0.05, "rev-vdW-DF2": 0.02, "PBE0-D3(BJ)": -0.05}, "top": {"r²SCAN+rVV10": 1.83, "r²SCAN": 2.01, "rev-vdW-DF2": 1.87, "PBE0-D3(BJ)": 2.0}, "products": {"r²SCAN+rVV10": -1.19, "r²SCAN": -1.28, "rev-vdW-DF2": -1.07, "PBE0-D3(BJ)": -1.08}}, "barrier_eV": {"r²SCAN+rVV10": 1.97, "r²SCAN": 1.96, "rev-vdW-DF2": 1.85, "PBE0-D3(BJ)": 2.05}, "r²SCAN+rVV10": {"zero-point_energies_to_add_eV": {"before the top": 0.13, "top": -0.03, "products": 0.02}, "top's_imaginary_wavenumber_with_the_rest_of_the_film_held_per_cm": 1144, "bare_film": {"M's_neighbours_Å": "O 1.62, O 1.63, O 1.64, C 1.84", "X's_neighbours_Å": "H 1.09, H 1.09, H 1.10, Si 1.84", "angles_at_X_from_M_degrees": [109, 111, 113], "distances_Å": {"M–X": 1.84}, "Bader_charges": {"M": 3.15, "X": -0.74}, "gap_at_Γ_eV": {"r²SCAN+rVV10": 5.89, "PBE0-D3(BJ)": 7.66}}, "before the top": {"distances_Å": {"M–X": 1.84, "M–Y": 3.59, "Y–H": 0.97, "X–H": 3.47}, "Bader_charges": {"M": 3.15, "X": -0.8, "Y": -1.31, "H": 0.64}, "Y's_neighbours_Å": "H 0.97, H 0.97", "gap_at_Γ_eV": {"r²SCAN+rVV10": 5.58, "PBE0-D3(BJ)": 7.62}}, "top": {"distances_Å": {"M–X": 2.26, "M–Y": 1.8, "Y–H": 1.21, "X–H": 1.35}, "Bader_charges": {"M": 3.19, "X": -0.63, "Y": -1.4, "H": 0.48}, "gap_at_Γ_eV": {"r²SCAN+rVV10": 5.5, "PBE0-D3(BJ)": 7.29}}, "products": {"distances_Å": {"M–Y": 1.63}, "Bader_charges": {"M": 3.25, "Y": -1.45}, "Y's_neighbours_Å": "H 0.96, Si 1.63", "gap_at_Γ_eV": {"r²SCAN+rVV10": 5.87, "PBE0-D3(BJ)": 7.63}}, "atoms_about_M_at_the_top_Å": "Si(M) 0.00 0.00 0.00; O 1.32 0.93 0.32; O -1.20 0.79 -0.80; O -0.69 -0.01 1.52; O(Y) 0.67 -0.65 -1.54; H(H) 0.68 -1.58 -0.76; C(X) 0.20 -2.23 0.32; H 1.44 -0.27 -2.00; H -0.86 -2.50 0.37; H 0.64 -2.24 1.31; Si 1.56 2.54 0.28; H 0.67 -3.06 -0.24; H -0.94 -2.65 -2.07; H -0.32 1.38 -3.22; H -1.86 -1.31 -2.76; O 2.40 0.10 -3.44", "rates": {"25 °C": {"log10_prefactor_per_s": 15.0, "log10_rate_once_there_per_s": -18.3, "log10_rate_at_1_bar_per_s": -25.5, "its_range_over_the_methods": [-28.5, -25.5], "free_energy_of_reaction_eV": -1.16}, "400 °C": {"log10_prefactor_per_s": 13.6, "log10_rate_once_there_per_s": -1.1, "log10_rate_at_1_bar_per_s": -8.8, "its_range_over_the_methods": [-10.1, -8.8], "free_energy_of_reaction_eV": -1.11}, "900 °C": {"log10_prefactor_per_s": 13.2, "log10_rate_once_there_per_s": 4.7, "log10_rate_at_1_bar_per_s": -2.9, "its_range_over_the_methods": [-3.6, -2.9], "free_energy_of_reaction_eV": -1.05}}}}, {"cell": 2, "atoms_M_and_X": [8, 32], "chosen_for": "a low top", "outcome": "The path has one saddle. The barrier counts from another minimum of the molecule's, which lies 0.13 eV under the path's start.", "over_the_free_gas_and_the_bare_film_eV": {"before the top": {"r²SCAN+rVV10": -0.47, "r²SCAN": -0.32, "rev-vdW-DF2": -0.4, "PBE0-D3(BJ)": -0.41}, "top": {"r²SCAN+rVV10": 1.59, "r²SCAN": 1.77, "rev-vdW-DF2": 1.59, "PBE0-D3(BJ)": 1.74}, "products": {"r²SCAN+rVV10": -1.19, "r²SCAN": -1.27, "rev-vdW-DF2": -1.08, "PBE0-D3(BJ)": -1.07}}, "barrier_eV": {"r²SCAN+rVV10": 2.07, "r²SCAN": 2.09, "rev-vdW-DF2": 2.0, "PBE0-D3(BJ)": 2.15}, "r²SCAN+rVV10": {"zero-point_energies_to_add_eV": {"before the top": 0.08, "top": -0.01, "products": 0.02}, "top's_imaginary_wavenumber_with_the_rest_of_the_film_held_per_cm": 951, "bare_film": {"M's_neighbours_Å": "O 1.64, O 1.64, C 1.85, C 1.85", "X's_neighbours_Å": "H 1.10, H 1.10, H 1.10, Si 1.85", "angles_at_X_from_M_degrees": [111, 111, 113], "distances_Å": {"M–X": 1.85}, "Bader_charges": {"M": 3.04, "X": -0.73}, "gap_at_Γ_eV": {"r²SCAN+rVV10": 5.89, "PBE0-D3(BJ)": 7.66}}, "before the top": {"distances_Å": {"M–X": 1.85, "M–Y": 4.74, "Y–H": 0.97, "X–H": 3.83}, "Bader_charges": {"M": 3.04, "X": -0.73, "Y": -1.27, "H": 0.61}, "Y's_neighbours_Å": "H 0.97, H 0.97", "gap_at_Γ_eV": {"r²SCAN+rVV10": 5.85, "PBE0-D3(BJ)": 7.65}}, "top": {"distances_Å": {"M–X": 2.17, "M–Y": 1.89, "Y–H": 1.31, "X–H": 1.29}, "Bader_charges": {"M": 3.08, "X": -0.61, "Y": -1.35, "H": 0.41}, "gap_at_Γ_eV": {"r²SCAN+rVV10": 5.49, "PBE0-D3(BJ)": 7.31}}, "products": {"distances_Å": {"M–Y": 1.63}, "Bader_charges": {"M": 3.15, "Y": -1.46}, "Y's_neighbours_Å": "H 0.96, Si 1.63", "gap_at_Γ_eV": {"r²SCAN+rVV10": 5.93, "PBE0-D3(BJ)": 7.71}}, "atoms_about_M_at_the_top_Å": "Si(M) 0.00 0.00 0.00; O 0.32 -1.44 0.73; O -0.66 -0.65 -1.42; H(H) 1.60 0.84 0.02; C -1.41 1.11 0.51; O(Y) 1.14 0.83 1.25; C(X) 1.57 0.80 -1.27; H 1.57 0.18 1.83; H -1.57 1.00 1.59; H -1.13 2.16 0.34; H -2.33 0.90 -0.03; H 0.94 1.48 -1.84; H 1.78 -0.11 -1.84; H 2.53 1.33 -1.15; H 2.64 -1.64 0.24; H 3.88 -0.41 0.53; H 0.44 0.81 -3.97", "rates": {"25 °C": {"log10_prefactor_per_s": 13.3, "log10_rate_once_there_per_s": -21.6, "log10_rate_at_1_bar_per_s": -21.9, "its_range_over_the_methods": [-24.6, -21.6], "free_energy_of_reaction_eV": -1.15}, "400 °C": {"log10_prefactor_per_s": 12.2, "log10_rate_once_there_per_s": -3.3, "log10_rate_at_1_bar_per_s": -6.9, "its_range_over_the_methods": [-8.2, -6.9], "free_energy_of_reaction_eV": -1.12}, "900 °C": {"log10_prefactor_per_s": 11.8, "log10_rate_once_there_per_s": 3.0, "log10_rate_at_1_bar_per_s": -1.7, "its_range_over_the_methods": [-2.5, -1.7], "free_energy_of_reaction_eV": -1.05}}}}, {"cell": 2, "atoms_M_and_X": [17, 42], "chosen_for": "low products", "outcome": "The path has one saddle.", "over_the_free_gas_and_the_bare_film_eV": {"before the top": {"r²SCAN+rVV10": -0.14, "r²SCAN": 0.05, "rev-vdW-DF2": 0.01, "PBE0-D3(BJ)": -0.05}, "top": {"r²SCAN+rVV10": 1.86, "r²SCAN": 2.06, "rev-vdW-DF2": 1.91, "PBE0-D3(BJ)": 2.06}, "products": {"r²SCAN+rVV10": -1.42, "r²SCAN": -1.49, "rev-vdW-DF2": -1.3, "PBE0-D3(BJ)": -1.28}}, "barrier_eV": {"r²SCAN+rVV10": 2.01, "r²SCAN": 2.01, "rev-vdW-DF2": 1.89, "PBE0-D3(BJ)": 2.1}, "r²SCAN+rVV10": {"zero-point_energies_to_add_eV": {"before the top": 0.12, "top": -0.02, "products": 0.03}, "top's_imaginary_wavenumber_with_the_rest_of_the_film_held_per_cm": 1094, "bare_film": {"M's_neighbours_Å": "O 1.62, O 1.62, O 1.64, C 1.83", "X's_neighbours_Å": "H 1.09, H 1.09, H 1.09, Si 1.83", "angles_at_X_from_M_degrees": [108, 111, 113], "distances_Å": {"M–X": 1.83}, "Bader_charges": {"M": 3.15, "X": -0.78}, "gap_at_Γ_eV": {"r²SCAN+rVV10": 5.89, "PBE0-D3(BJ)": 7.66}}, "before the top": {"distances_Å": {"M–X": 1.83, "M–Y": 3.82, "Y–H": 0.97, "X–H": 4.06}, "Bader_charges": {"M": 3.16, "X": -0.78, "Y": -1.3, "H": 0.62}, "Y's_neighbours_Å": "H 0.97, H 0.97", "gap_at_Γ_eV": {"r²SCAN+rVV10": 5.58, "PBE0-D3(BJ)": 7.62}}, "top": {"distances_Å": {"M–X": 2.14, "M–Y": 1.85, "Y–H": 1.25, "X–H": 1.34}, "Bader_charges": {"M": 3.2, "X": -0.7, "Y": -1.36, "H": 0.46}, "gap_at_Γ_eV": {"r²SCAN+rVV10": 5.64, "PBE0-D3(BJ)": 7.43}}, "products": {"distances_Å": {"M–Y": 1.62}, "Bader_charges": {"M": 3.26, "Y": -1.46}, "Y's_neighbours_Å": "H 0.97, Si 1.62", "gap_at_Γ_eV": {"r²SCAN+rVV10": 5.86, "PBE0-D3(BJ)": 7.62}}, "atoms_about_M_at_the_top_Å": "Si(M) 0.00 0.00 0.00; O 1.21 0.35 1.02; O -0.41 -1.60 -0.09; O -1.33 0.47 0.88; H(H) 0.38 0.77 -1.60; O(Y) 1.08 -0.25 -1.47; C(X) -0.48 1.71 -1.19; H 0.82 -1.02 -2.01; H -0.25 2.46 -0.42; H -1.55 1.55 -1.28; H -0.14 2.14 -2.15; H 3.06 -1.92 0.01; H 2.25 2.26 -2.45; H 3.20 -0.42 -2.46; H 1.74 3.59 -1.39; H -0.76 0.10 -4.25; H -2.15 3.49 -2.57", "rates": {"25 °C": {"log10_prefactor_per_s": 14.9, "log10_rate_once_there_per_s": -19.0, "log10_rate_at_1_bar_per_s": -26.0, "its_range_over_the_methods": [-29.3, -26.0], "free_energy_of_reaction_eV": -1.36}, "400 °C": {"log10_prefactor_per_s": 13.6, "log10_rate_once_there_per_s": -1.4, "log10_rate_at_1_bar_per_s": -8.9, "its_range_over_the_methods": [-10.3, -8.9], "free_energy_of_reaction_eV": -1.29}, "900 °C": {"log10_prefactor_per_s": 13.2, "log10_rate_once_there_per_s": 4.6, "log10_rate_at_1_bar_per_s": -2.9, "its_range_over_the_methods": [-3.7, -2.9], "free_energy_of_reaction_eV": -1.18}}}}, {"cell": 3, "atoms_M_and_X": [6, 26], "chosen_for": "being typical", "outcome": "The path has one saddle.", "over_the_free_gas_and_the_bare_film_eV": {"before the top": {"r²SCAN+rVV10": -0.3, "r²SCAN": -0.14, "rev-vdW-DF2": -0.19, "PBE0-D3(BJ)": -0.23}, "top": {"r²SCAN+rVV10": 1.74, "r²SCAN": 1.91, "rev-vdW-DF2": 1.76, "PBE0-D3(BJ)": 1.9}, "products": {"r²SCAN+rVV10": -1.21, "r²SCAN": -1.28, "rev-vdW-DF2": -1.1, "PBE0-D3(BJ)": -1.08}}, "barrier_eV": {"r²SCAN+rVV10": 2.04, "r²SCAN": 2.05, "rev-vdW-DF2": 1.95, "PBE0-D3(BJ)": 2.12}, "r²SCAN+rVV10": {"zero-point_energies_to_add_eV": {"before the top": 0.11, "top": -0.02, "products": 0.03}, "top's_imaginary_wavenumber_with_the_rest_of_the_film_held_per_cm": 1109, "bare_film": {"M's_neighbours_Å": "O 1.62, O 1.62, O 1.63, C 1.84", "X's_neighbours_Å": "H 1.09, H 1.09, H 1.10, Si 1.84", "angles_at_X_from_M_degrees": [109, 112, 112], "distances_Å": {"M–X": 1.84}, "Bader_charges": {"M": 3.15, "X": -0.77}, "gap_at_Γ_eV": {"r²SCAN+rVV10": 5.89, "PBE0-D3(BJ)": 7.6}}, "before the top": {"distances_Å": {"M–X": 1.84, "M–Y": 3.15, "Y–H": 0.97, "X–H": 3.25}, "Bader_charges": {"M": 3.15, "X": -0.79, "Y": -1.28, "H": 0.63}, "Y's_neighbours_Å": "H 0.97, H 0.97", "gap_at_Γ_eV": {"r²SCAN+rVV10": 5.71, "PBE0-D3(BJ)": 7.62}}, "top": {"distances_Å": {"M–X": 2.19, "M–Y": 1.83, "Y–H": 1.25, "X–H": 1.33}, "Bader_charges": {"M": 3.2, "X": -0.59, "Y": -1.38, "H": 0.45}, "gap_at_Γ_eV": {"r²SCAN+rVV10": 5.52, "PBE0-D3(BJ)": 7.28}}, "products": {"distances_Å": {"M–Y": 1.63}, "Bader_charges": {"M": 3.26, "Y": -1.46}, "Y's_neighbours_Å": "H 0.97, Si 1.63", "gap_at_Γ_eV": {"r²SCAN+rVV10": 5.94, "PBE0-D3(BJ)": 7.65}}, "atoms_about_M_at_the_top_Å": "Si(M) 0.00 0.00 0.00; O 1.62 -0.13 -0.10; O -0.54 1.54 0.21; O -0.38 -0.15 -1.63; O(Y) -0.08 -0.32 1.80; H(H) -0.70 -1.21 1.18; C(X) -1.07 -1.91 0.11; H -0.59 0.34 2.31; H -0.40 -2.44 -0.57; H -1.99 -1.64 -0.42; H -1.35 -2.63 0.89; H 2.01 -2.38 1.86; H -3.27 -1.04 1.71; O -1.94 1.33 3.25; H -0.65 -1.29 4.17; H -2.73 -3.24 -1.74; H -2.41 -4.40 -0.44", "rates": {"25 °C": {"log10_prefactor_per_s": 14.5, "log10_rate_once_there_per_s": -20.1, "log10_rate_at_1_bar_per_s": -23.9, "its_range_over_the_methods": [-26.8, -23.9], "free_energy_of_reaction_eV": -1.15}, "400 °C": {"log10_prefactor_per_s": 13.2, "log10_rate_once_there_per_s": -2.1, "log10_rate_at_1_bar_per_s": -7.9, "its_range_over_the_methods": [-9.2, -7.9], "free_energy_of_reaction_eV": -1.09}, "900 °C": {"log10_prefactor_per_s": 12.9, "log10_rate_once_there_per_s": 4.1, "log10_rate_at_1_bar_per_s": -2.3, "its_range_over_the_methods": [-3.0, -2.3], "free_energy_of_reaction_eV": -0.99}}}}, {"cell": 3, "atoms_M_and_X": [17, 37], "chosen_for": "being typical", "outcome": "The path has one saddle.", "over_the_free_gas_and_the_bare_film_eV": {"before the top": {"r²SCAN+rVV10": -0.58, "r²SCAN": -0.41, "rev-vdW-DF2": -0.52, "PBE0-D3(BJ)": -0.51}, "top": {"r²SCAN+rVV10": 1.77, "r²SCAN": 1.94, "rev-vdW-DF2": 1.74, "PBE0-D3(BJ)": 1.93}, "products": {"r²SCAN+rVV10": -1.21, "r²SCAN": -1.29, "rev-vdW-DF2": -1.12, "PBE0-D3(BJ)": -1.1}}, "barrier_eV": {"r²SCAN+rVV10": 2.35, "r²SCAN": 2.35, "rev-vdW-DF2": 2.27, "PBE0-D3(BJ)": 2.44}, "r²SCAN+rVV10": {"zero-point_energies_to_add_eV": {"before the top": 0.09, "top": -0.03, "products": 0.04}, "top's_imaginary_wavenumber_with_the_rest_of_the_film_held_per_cm": 1145, "bare_film": {"M's_neighbours_Å": "O 1.62, O 1.62, O 1.63, C 1.84", "X's_neighbours_Å": "H 1.09, H 1.09, H 1.10, Si 1.84", "angles_at_X_from_M_degrees": [111, 111, 111], "distances_Å": {"M–X": 1.84}, "Bader_charges": {"M": 3.16, "X": -0.76}, "gap_at_Γ_eV": {"r²SCAN+rVV10": 5.89, "PBE0-D3(BJ)": 7.6}}, "before the top": {"distances_Å": {"M–X": 1.84, "M–Y": 4.05, "Y–H": 0.97, "X–H": 3.97}, "Bader_charges": {"M": 3.16, "X": -0.81, "Y": -1.27, "H": 0.62}, "Y's_neighbours_Å": "H 0.97, H 0.97", "gap_at_Γ_eV": {"r²SCAN+rVV10": 5.83, "PBE0-D3(BJ)": 7.62}}, "top": {"distances_Å": {"M–X": 2.18, "M–Y": 1.85, "Y–H": 1.14, "X–H": 1.45}, "Bader_charges": {"M": 3.2, "X": -0.65, "Y": -1.39, "H": 0.54}, "gap_at_Γ_eV": {"r²SCAN+rVV10": 5.31, "PBE0-D3(BJ)": 7.01}}, "products": {"distances_Å": {"M–Y": 1.63}, "Bader_charges": {"M": 3.27, "Y": -1.47}, "Y's_neighbours_Å": "H 0.97, Si 1.63", "gap_at_Γ_eV": {"r²SCAN+rVV10": 5.82, "PBE0-D3(BJ)": 7.54}}, "atoms_about_M_at_the_top_Å": "Si(M) 0.00 0.00 0.00; O 0.33 -1.23 -1.00; O -1.38 0.76 -0.46; O -0.59 -0.74 1.39; O(Y) 1.55 0.34 0.95; H(H) 1.54 1.10 0.09; C(X) 1.00 1.55 -1.17; H 1.41 0.60 1.88; H 0.56 1.15 -2.09; H 0.56 2.53 -0.99; H 2.06 1.68 -1.42; O 0.23 0.76 3.43; H 3.99 -0.81 -0.01; H 2.75 2.91 1.02; H 4.23 0.92 -0.25", "rates": {"25 °C": {"log10_prefactor_per_s": 13.8, "log10_rate_once_there_per_s": -25.8, "log10_rate_at_1_bar_per_s": -25.8, "its_range_over_the_methods": [-27.5, -24.6], "free_energy_of_reaction_eV": -1.14}, "400 °C": {"log10_prefactor_per_s": 12.6, "log10_rate_once_there_per_s": -4.9, "log10_rate_at_1_bar_per_s": -8.0, "its_range_over_the_methods": [-9.3, -7.9], "free_energy_of_reaction_eV": -1.06}, "900 °C": {"log10_prefactor_per_s": 12.2, "log10_rate_once_there_per_s": 2.2, "log10_rate_at_1_bar_per_s": -2.3, "its_range_over_the_methods": [-3.1, -2.2], "free_energy_of_reaction_eV": -0.93}}}}, {"cell": 3, "atoms_M_and_X": [22, 29], "chosen_for": "a low top", "outcome": "The path has one saddle.", "over_the_free_gas_and_the_bare_film_eV": {"before the top": {"r²SCAN+rVV10": -0.45, "r²SCAN": -0.27, "rev-vdW-DF2": -0.37, "PBE0-D3(BJ)": -0.36}, "top": {"r²SCAN+rVV10": 1.48, "r²SCAN": 1.64, "rev-vdW-DF2": 1.46, "PBE0-D3(BJ)": 1.61}, "products": {"r²SCAN+rVV10": -1.28, "r²SCAN": -1.35, "rev-vdW-DF2": -1.18, "PBE0-D3(BJ)": -1.14}}, "barrier_eV": {"r²SCAN+rVV10": 1.92, "r²SCAN": 1.92, "rev-vdW-DF2": 1.83, "PBE0-D3(BJ)": 1.97}, "r²SCAN+rVV10": {"zero-point_energies_to_add_eV": {"before the top": 0.08, "top": -0.04, "products": 0.03}, "top's_imaginary_wavenumber_with_the_rest_of_the_film_held_per_cm": 1127, "bare_film": {"M's_neighbours_Å": "O 1.62, O 1.64, O 1.65, C 1.84", "X's_neighbours_Å": "H 1.09, H 1.10, H 1.10, Si 1.84", "angles_at_X_from_M_degrees": [111, 111, 112], "distances_Å": {"M–X": 1.84}, "Bader_charges": {"M": 3.14, "X": -0.73}, "gap_at_Γ_eV": {"r²SCAN+rVV10": 5.89, "PBE0-D3(BJ)": 7.6}}, "before the top": {"distances_Å": {"M–X": 1.84, "M–Y": 3.92, "Y–H": 0.97, "X–H": 3.36}, "Bader_charges": {"M": 3.14, "X": -0.76, "Y": -1.25, "H": 0.61}, "Y's_neighbours_Å": "H 0.97, H 0.97", "gap_at_Γ_eV": {"r²SCAN+rVV10": 5.83, "PBE0-D3(BJ)": 7.68}}, "top": {"distances_Å": {"M–X": 2.23, "M–Y": 1.76, "Y–H": 1.11, "X–H": 1.51}, "Bader_charges": {"M": 3.2, "X": -0.55, "Y": -1.42, "H": 0.58}, "gap_at_Γ_eV": {"r²SCAN+rVV10": 5.09, "PBE0-D3(BJ)": 6.78}}, "products": {"distances_Å": {"M–Y": 1.62}, "Bader_charges": {"M": 3.25, "Y": -1.48}, "Y's_neighbours_Å": "H 0.97, Si 1.62", "gap_at_Γ_eV": {"r²SCAN+rVV10": 5.93, "PBE0-D3(BJ)": 7.65}}, "atoms_about_M_at_the_top_Å": "Si(M) 0.00 0.00 0.00; O 1.07 -1.00 -0.71; O -1.02 -0.70 1.09; O -1.12 0.18 -1.25; O(Y) 0.49 1.69 -0.16; H(H) 1.00 1.47 0.80; C(X) 1.26 0.37 1.80; H 1.49 -0.69 1.92; H 0.07 2.51 -0.49; H 0.63 0.66 2.65; H 2.23 0.89 1.91; O -0.25 4.26 -0.75; H 2.10 1.51 4.40", "rates": {"25 °C": {"log10_prefactor_per_s": 14.0, "log10_rate_once_there_per_s": -18.5, "log10_rate_at_1_bar_per_s": -19.1, "its_range_over_the_methods": [-21.8, -18.8], "free_energy_of_reaction_eV": -1.22}, "400 °C": {"log10_prefactor_per_s": 12.6, "log10_rate_once_there_per_s": -1.8, "log10_rate_at_1_bar_per_s": -5.6, "its_range_over_the_methods": [-6.9, -5.5], "free_energy_of_reaction_eV": -1.15}, "900 °C": {"log10_prefactor_per_s": 12.2, "log10_rate_once_there_per_s": 3.9, "log10_rate_at_1_bar_per_s": -0.9, "its_range_over_the_methods": [-1.6, -0.8], "free_energy_of_reaction_eV": -1.04}}}}], "run_times": ["r²SCAN+rVV10 relaxation of the film alone, in VASP, 3 runs (143 atoms): 249 to 513 s each on 16 vCPUs (Intel Xeon).", "a search for the reaction's paths with the learned potential PET-MAD and D3(BJ), 3 runs (146 atoms): 5,374 to 5,857 s each on 8 vCPUs (AMD EPYC).", "r²SCAN+rVV10 search for the saddle and its two sides, in VASP, with the learned potential PET-MAD choosing the steps, 6 runs (146 atoms): 2,244 to 5,320 s each on 16 vCPUs (AMD EPYC, Intel Xeon).", "r²SCAN+rVV10 relaxation of the products, in VASP, with the learned potential PET-MAD choosing the steps, 12 runs (141 atoms): 207 to 705 s each on 16 vCPUs (AMD EPYC, Intel Xeon).", "single points in r²SCAN+rVV10, then rev-vdW-DF2, then r²SCAN, then PBE0-D3(BJ), in VASP, 22 runs (3 to 146 atoms): 158 to 1,391 s each on 16 vCPUs (AMD EPYC, Intel Xeon).", "r²SCAN+rVV10 vibrations of the reacting atoms, by finite differences, in VASP, 24 runs (141 to 146 atoms): 795 to 3,835 s each on 16 vCPUs (AMD EPYC, Intel Xeon).", "r²SCAN+rVV10 single points with no spin, opposed spins and as a triplet, in VASP, 12 runs (141 to 146 atoms): 408 to 1,784 s each on 16 vCPUs (AMD EPYC, Intel Xeon).", "r²SCAN+rVV10 relaxation of the film once the gas is taken out, in VASP, with the learned potential PET-MAD choosing the steps, 6 runs (143 atoms): 274 to 724 s each on 16 vCPUs (AMD EPYC, Intel Xeon).", "r²SCAN+rVV10 relaxation and vibrations of the free gas, in VASP, 2 runs (3 to 5 atoms): 507 to 632 s each on 16 vCPUs (Intel Xeon)."]}